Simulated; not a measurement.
{"formula": "Cr7(PO4)6", "space_group": "P-1", "property": "magnetic ground state among collinear orders", "method": {"name": "r²SCAN+U (U = 1 eV on Cr)", "program": "dft", "known_error": "On oxides and halides with a U in our tests, it told rightly whether a magnet has a net moment or is an antiferromagnet in 158 of 184, missed measured ordered moments by 0.3 μB on average, and gave an order to 10 of 11 that really have none. Its competing phases and elements may have used one too. Put on one zero, their energies agreed within 0.13 meV per atom in nine of ten, but about one magnetic run in fifty ended in another state."}, "notes": ["The moments are spins alone, and a site's is that within a sphere whose radius is about 0.4 of its atom's shortest bond.", "A label such as Cr1 counts that element's sites, in the structure's order.", "In our tests on oxides, the gap in r²SCAN with a U missed measured ones by 0.5 eV on average, and was about as often too wide as too narrow."], "caution": "Some of these results are doubtful; see the notes after them.", "values": {"magnetic_order": "antiferromagnetic", "kind_of_order_is_decided_in_this_method": true, "net_moment_μB_per_formula_unit": 0.0, "site_moments_μB": {"Cr1": [3.13, -3.13], "Cr2": [2.36, -2.36], "Cr3": [3.08, -3.08], "Cr4": [2.36, -2.36]}, "list_of_orders": [{"order": "the ground state's order (spins opposed in all of the Cr4–Cr4 pairs at 3.02 Å, all of the Cr2–Cr3 pairs at 3.15 Å, none of the Cr2–Cr2 pairs at 3.18 Å, none of the Cr3–Cr4 pairs at 3.22 Å and none of the Cr1–Cr3 pairs at 3.68 Å)", "energy_meV_per_magnetic_atom": -13.5}, {"order": "spins opposed in all of the Cr4–Cr4 pairs at 3.02 Å, all of the Cr2–Cr3 pairs at 3.15 Å, all of the Cr2–Cr2 pairs at 3.18 Å, all of the Cr3–Cr4 pairs at 3.22 Å and half of the Cr1–Cr3 pairs at 3.68 Å", "energy_meV_per_magnetic_atom": -13.0}, {"order": "spins opposed in all of the Cr4–Cr4 pairs at 3.02 Å, none of the Cr2–Cr3 pairs at 3.15 Å, none of the Cr2–Cr2 pairs at 3.18 Å, all of the Cr3–Cr4 pairs at 3.22 Å and all of the Cr1–Cr3 pairs at 3.68 Å", "energy_meV_per_magnetic_atom": -12.9}, {"order": "parallel spins", "energy_meV_per_magnetic_atom": 0}]}, "structure": {"cell": {"a": 6.26, "b": 8.012, "c": 9.352, "alpha": 107.48, "beta": 107.96, "gamma": 100.75}, "sites": [["Cr", "1a", 0, 0, 0], ["Cr", "2i", 0.0472, 0.7094, 0.5259], ["Cr", "2i", 0.3024, 0.8322, 0.3209], ["Cr", "2i", 0.3781, 0.462, 0.1071], ["P", "2i", 0.0985, 0.5995, 0.8355], ["P", "2i", 0.2214, 0.1467, 0.7585], ["P", "2i", 0.3947, 0.243, 0.3627], ["O", "2i", 0.0052, 0.1788, 0.6427], ["O", "2i", 0.0785, 0.5487, 0.6561], ["O", "2i", 0.1151, 0.5275, 0.1596], ["O", "2i", 0.1272, 0.7975, 0.9168], ["O", "2i", 0.2039, 0.9466, 0.7014], ["O", "2i", 0.2198, 0.2126, 0.9312], ["O", "2i", 0.2515, 0.3008, 0.462], ["O", "2i", 0.2752, 0.0399, 0.241], ["O", "2i", 0.3193, 0.5474, 0.9215], ["O", "2i", 0.3609, 0.7341, 0.5084], ["O", "2i", 0.4371, 0.3613, 0.2692], ["O", "2i", 0.451, 0.2596, 0.7563]], "relaxed_in": "r²SCAN+U (U = 1 eV on Cr)", "starting_structure": "a calculated one from the Materials Project"}, "ground_state": {"method": "r²SCAN+U", "program": "dft", "energy_above_hull_meV_per_atom": 9}, "notes_on_the_results": {"notes": ["By their coarse meshes of k-points, the list's energies can be several meV off.", "Spins are opposed in all of the Cr4–Cr4 pairs at 3.00 Å and in all of the Cr2–Cr3 pairs at 3.10 Å.", "This is the lowest state found from 49 collinear starts. The list's distances and energies, per Cr, are from rougher runs with fewer k-points, on the structure relaxed from parallel spins. With the two compared states relaxed and with the full k-points, this state lies 17.8 meV per Cr below parallel spins. The list leaves out further states, from −12.9 up.", "The electrons with a U may settle in several states, and this is the lowest that a search found in this cell."]}}